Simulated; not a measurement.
{"material": "amorphous Ge₁₁Ga₈Se₈₁", "nominal_atomic_percent": {"Ga": 8.0, "Ge": 11.0, "Se": 81.0}, "how_its_cells_were_made": "A learned potential (a NEP) cooled 6 melts of about 100 atoms (starting temperature 1200 K) at 0.7 K/ps, under 0.3 GPa, and another, PET-MAD, annealed them. VASP, in r²SCAN+rVV10 without spin, then relaxed each glass's atoms and volume at 0 K. The melts were cooled under a load, which was chosen to bring six trial glasses near their measured densities. So fast a quench leaves more disorder than a real glass has, and the composition may really crystallise or unmix.", "cell": "Number 6 of 6. One cell's values scatter about the glass's.", "atoms_in_the_cell": {"Ga": 8, "Ge": 11, "Se": 81}, "structure": {"method": "A learned potential's quench, last relaxed in r²SCAN+rVV10 by our DFT code.", "cubic_cell_side_angstrom": 14.379, "positions_angstrom": {"Ga": [[3.28, 12.42, 13.71], [12.49, 8.52, 3.86], [11.06, 3.72, 10.97], [12.22, 1.91, 6.6], [2.07, 10.0, 8.14], [2.47, 11.4, 2.79], [1.17, 3.78, 1.15], [2.2, 1.08, 8.66]], "Ge": [[8.29, 11.17, 5.72], [2.82, 5.24, 12.69], [1.13, 3.28, 6.64], [1.47, 7.15, 10.6], [0.06, 10.7, 5.22], [7.95, 11.67, 9.18], [14.17, 13.44, 0.28], [12.16, 6.31, 10.06], [9.56, 14.14, 6.98], [10.94, 5.93, 1.68], [2.54, 4.55, 3.72]], "Se": [[7.63, 13.87, 8.36], [13.3, 3.48, 0.39], [11.12, 12.98, 1.74], [8.26, 1.73, 10.56], [10.52, 8.0, 10.41], [3.86, 10.09, 13.98], [12.3, 10.9, 4.28], [9.02, 9.48, 4.2], [7.42, 7.78, 8.14], [11.68, 13.24, 7.75], [6.12, 10.38, 13.34], [4.84, 11.51, 2.41], [9.56, 13.28, 14.36], [14.13, 7.05, 8.97], [6.78, 1.84, 4.77], [0.15, 13.98, 12.33], [1.1, 13.32, 8.81], [8.88, 11.59, 11.37], [3.65, 1.37, 10.53], [9.13, 6.11, 3.24], [4.71, 13.65, 10.68], [2.01, 13.39, 1.2], [10.51, 5.47, 5.04], [9.92, 5.74, 13.89], [5.97, 8.02, 4.4], [6.94, 8.5, 0.15], [1.53, 12.13, 11.93], [14.17, 10.15, 7.47], [1.8, 12.23, 4.91], [7.73, 5.22, 0.43], [2.93, 5.26, 10.29], [3.67, 8.36, 4.91], [12.86, 14.09, 5.91], [9.12, 9.21, 0.63], [7.63, 14.0, 1.09], [5.81, 10.66, 9.58], [0.65, 10.35, 13.47], [5.18, 13.67, 12.97], [1.13, 6.91, 12.95], [12.25, 7.9, 1.58], [3.07, 12.26, 8.13], [8.78, 10.84, 2.26], [8.73, 2.14, 3.47], [5.89, 6.01, 7.86], [10.91, 12.69, 11.11], [1.85, 2.41, 3.07], [12.61, 0.43, 1.39], [12.47, 10.97, 10.49], [7.87, 1.96, 1.3], [0.65, 3.01, 9.07], [4.73, 6.53, 13.34], [1.58, 5.95, 2.12], [11.52, 7.47, 5.79], [5.42, 6.76, 2.53], [0.67, 8.56, 4.22], [6.2, 3.99, 5.42], [5.39, 12.78, 4.32], [11.86, 9.22, 11.89], [2.58, 1.45, 6.34], [13.12, 11.32, 0.08], [12.12, 3.97, 2.38], [9.86, 2.08, 6.71], [2.56, 9.24, 10.38], [12.12, 1.54, 10.97], [12.56, 5.25, 12.12], [3.63, 8.39, 7.25], [6.54, 5.08, 12.77], [6.85, 8.65, 10.24], [11.0, 4.7, 8.79], [9.11, 13.21, 4.85], [4.92, 4.48, 3.1], [1.33, 9.41, 2.09], [13.17, 1.22, 8.92], [9.34, 10.42, 7.73], [2.51, 3.15, 13.61], [5.91, 11.23, 5.99], [7.45, 4.23, 7.77], [2.29, 5.26, 6.0], [6.49, 2.78, 9.47], [9.08, 3.19, 12.22], [13.43, 3.67, 5.65]]}}, "density": {"method": "The volume that VASP's r²SCAN+rVV10 gave after the learned potential's quench.", "known_error": "It was about 4% under the measured density in 32 chalcogenide glasses and films.", "g_per_cm3": 4.33}, "thermal_conductivity": {"method": "Calculated by the harmonic theory of Allen and Feldman, in r²SCAN+rVV10 without spin, by our plane-wave PAW DFT code. That relaxed the cell's atoms again at its volume, to 0.003 eV/Å, and found its force constants by perturbation theory, at 420 eV and Γ. They were interpolated to 4×4×4 wavevectors. The long-ranged forces of the Born charges are left out in this cell, where the filled and empty levels at that k-point, which may be a defect's, lie within 0.5 eV, and the levels there are smeared by 0.05 eV. A mode's diffusivity sums its couplings to the others by the heat flux, and we gave that sum's delta function a Gaussian's standard deviation of 0.37 meV, which is four spacings of the lower half of the modes. The modes have Bose–Einstein statistics, and the structure is frozen at every temperature. Anharmonicity, the long free paths of sound waves, any electrons' heat and a film's interfaces are left out.", "known_error": "It usually reads low, and it failed its check on changes. For about 35 chalcogenide glasses and films at room temperature, it gave a median of about 0.75 of the measured value, and 0.6 to 1.15 for eight in ten. Most bulk selenides read about 0.7, as did Ge₂Sb₂Te₅, the best-measured film, while one laboratory's films and two Te-rich glasses mostly read high. It followed the changes among bulk Ge–Ga–Se glasses, but among like tellurides it did worse than assuming none. Other temperatures are unchecked, and many such glasses soften or crystallise below 600 K.", "at_300_k_w_per_m_k": 0.149, "along_x_y_and_z_at_300_k_w_per_m_k": [0.157, 0.15, 0.139], "by_temperature_w_per_m_k": {"100 K": 0.135, "150 K": 0.143, "200 K": 0.146, "250 K": 0.148, "300 K": 0.149, "400 K": 0.15, "500 K": 0.15, "600 K": 0.15}}, "run_times": ["r²SCAN+rVV10 relaxation, perturbation theory and Allen–Feldman sums in our DFT code (100 atoms): 2,734 s on 16 vCPUs (AMD EPYC)."]}